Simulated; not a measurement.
{"formula": "Ba3PbF8", "space_group": "I4/mmm", "property": "refractive index and optical absorption", "method": {"name": "r²SCAN by independent particles, moved to HSE06's gap, without excitons, local fields, phonons or spin–orbit coupling", "program": "dft", "known_error": "In our tests on 54 crystals with direct gaps over 1.2 eV, it missed the refractive index measured below the gap by 3% on average, while Abbe numbers were about a quarter too high, and absorption near the edge was often only half the measured."}, "notes": ["The onsets share the error of HSE06's gap. In our tests on ten halides of Tl or Pb, HSE06 without spin–orbit coupling missed the measured gap by 0.3 eV on average, either way.", "In our tests on five halides of Tl or Pb, HSE06's gap with the coupling was 0.4 to 1.0 eV narrower than the measured one.", "Coordinates of k are in the reciprocal axes of the conventional cell.", "The remaining notes are on the crystal's structure and ground state.", "Without spin–orbit coupling, the gap in r²SCAN of a halide of Tl or Pb is typically about 10% too narrow.", "With spin–orbit coupling a gap in r²SCAN is usually too narrow, so it needn't be nearer the real one than the gap without."], "caution": "Some of these results are doubtful; see the notes after them.", "values": {"refractive_index_at_long_wavelengths": 1.58, "electronic_permittivity": 2.51, "refractive_index_at_589_nm": 1.6, "birefringence_at_long_wavelengths": 0.0, "birefringence_at_589_nm": 0.0, "abbe_number": 59, "onset_of_direct_absorption_at_1_per_μm_eV": 7.16, "onset_above_band_gap_eV": 0.25, "onset_of_direct_absorption_at_10_per_μm_eV": 7.19, "direct_absorption_at_589_nm_per_μm": 0, "efficiency_of_an_ideal_solar_cell_0.5_μm_thick_by_direct_absorption_percent": 0.0}, "structure": {"cell": {"a": 6.127, "c": 12.241}, "sites": [["Ba", "2a", 0, 0, 0], ["Ba", "4d", 0, 0.5, 0.25], ["Pb", "2b", 0, 0, 0.5], ["F", "16m", 0.2444, 0.2444, 0.3775]], "relaxed_in": "r²SCAN", "starting_structure": "a calculated one, made by putting other elements into a structure from the Materials Project or the Crystallography Open Database and relaxing it with the learned potential PET-OMat"}, "ground_state": {"method": "r²SCAN", "program": "dft", "energy_above_hull_meV_per_atom": 5, "magnetic_order": "none"}, "notes_on_the_results": {"notes": ["Every transition is moved up by 0.98 eV, which makes the least direct gap 7.16 eV, as in HSE06. The band gap in HSE06 is 6.91 eV, and without phonons nothing is absorbed between the two.", "The transition across r²SCAN's least direct gap, at the zone-boundary point k = (0.5, 0, 0.5), is allowed: its Kane energy 2|p|²/m is 1.98 eV, as a mean over polarisations (2.6 across c and 0.77 along c).", "Up to 14 eV, the mean ε₂, smoothed by 0.1 eV, has peaks of 2.3 at 7.3 eV, 2.4 at 9.2 eV, 3.3 at 12.2 eV and 2.9 at 13.7 eV.", "Spin–orbit coupling, which is left out, narrows the least direct gap by 0.75 eV, and may move the onsets by as much."]}, "run_times": {"this_property": ["HSE06 single point with band energies (12 atoms, 3×3×3 k-mesh, bands at 6 k-points): 7 s on 16 vCPUs (AMD EPYC).", "r²SCAN single point with independent-particle optics (12 atoms, 75 k-points, 114 bands, k·p interpolation between the k-points): 50 s on 4 vCPUs (Intel Xeon).", "r²SCAN single point with independent-particle optics (12 atoms, 75 k-points, 1 k-point for the optics, 45 empty bands): 15 s on 4 vCPUs (Intel Xeon).", "Together these used 6.2 vCPU-minutes."]}}